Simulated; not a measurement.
{"material": "amorphous Zr₃₈Ta₃₇Ti₂₅ oxide", "family": "optical oxide films and glasses", "design": {"base": "Ta", "second": "Zr", "second_percent": 38, "third": "Ti", "third_percent": 25, "fourth": null, "fourth_percent": 0}, "nominal_atomic_percent": {"O": 68.6, "Ta": 11.62, "Ti": 7.85, "Zr": 11.93}, "method": "One cell of this glass, which learned potentials quenched from the melt and DFT then relaxed. One cell's values scatter about the glass's. Springs kept the hot anions from pairing. So fast a quench leaves more disorder than a real glass has, and the composition may really crystallise or unmix. VASP then calculated the cells in r²SCAN+rVV10 at one k-point, without spin. A cell counts as relaxed if no force is over 0.15 eV/Å. A learned potential proposes how the ions follow a strain or a field, and directions in which it slides are pinned. That can leave one cell's modulus a fifth too high. The moduli are Voigt's averages, an upper bound. Neighbours are counted within 1.32 times the cation's usual distance to its three nearest anions, and their means are over the cations. The mean bond length averages each kind of bond's median. The formation energy is from the elements' crystals and molecules, whose runs had their own cutoff and k-meshes, with no correction. The electrons' responses are plain r²SCAN's. The spectrum is of independent electrons on a finer mesh, with the empty bands raised by HSE06's shift. Tauc's line is fitted where α is 30,000 to 200,000 per cm, and no gap is given where it ends well below the cells' lowest transitions. The index is at 633 nm, from ε∞ in a finite field, with that spectrum's dispersion.", "check_against_measurements": {"summary": "Against measurements on dense films and bulk glasses of oxides and oxynitrides, this method's mean error, and its root-mean-square error in a change, were: density 1% low and 5% (45 cases); Young's modulus 18% low and 21% (29 cases); index 1% high and 3% (34 cases); dielectric constant κ 3% low and 37% (76 cases); Tauc gap 13% low and 23% (31 cases, and 1 with no value). Over amorphous materials of all sorts, they were 1% high and 2% for 50 bond lengths, and 1% high and 13% for 53 coordination numbers. No formation energy or thermal conductivity was compared.", "properties": {"density": {"bar": "met", "least_change_taken_as_resolved": "12%"}, "Young's modulus": {"bar": "missed, with an error in a change of 21% (23% among films), against a bar of 11% and 64% for predicting no change", "least_change_taken_as_resolved": "26%"}, "refractive index": {"bar": "missed, with an error in a change of 4.1% among films, against a bar of 3.5% and 19% for predicting no change", "least_change_taken_as_resolved": "7%"}, "dielectric constant κ": {"bar": "missed, with an error in a change of 37% (45% among films), against a bar of 15% and 90% for predicting no change", "least_change_taken_as_resolved": "57%"}, "Tauc gap": {"bar": "missed, with an error in a change of 23%, against a bar of 9% and 39% for predicting no change", "least_change_taken_as_resolved": "26%"}, "mean bond length": {"bar": "missed, with an error in a change of 2.7% among films, against a bar of 2% and 22% for predicting no change", "least_change_taken_as_resolved": "4%"}, "mean coordination number": {"bar": "missed, with an error in a change of 13% (15% among films), against a bar of 10% and 69% for predicting no change", "least_change_taken_as_resolved": "17%"}}}, "known_limit": "In the comparison with measurements, five of nine films with much La or Zr had a calculated κ of 1.6 to 1.8 times the measured one, though two of LaLuO₃ had a third too little. So a rise in κ that comes from adding either may not be real.", "atoms_in_the_cell": {"O": 70, "Ta": 12, "Ti": 8, "Zr": 12}, "density_g_per_cm3": 5.897, "youngs_modulus_gpa": 87.732, "mean_coordination": 5.906, "mean_bond_length_angstrom": 2.024, "formation_energy_ev_per_atom": -3.286, "bulk_modulus_gpa": 72.687, "shear_modulus_gpa": 33.774, "failures": [], "structure_from_the_learned_potential": {"cubic_cell_side_angstrom": 11.007, "positions_angstrom": {"O": [[9.029, 6.486, 10.368], [6.596, 6.624, 0.186], [3.302, 4.166, 6.746], [4.401, 9.528, 7.601], [9.012, 8.638, 4.52], [6.791, 9.686, 10.694], [5.018, 4.324, 1.027], [1.538, 5.081, 2.46], [5.05, 1.655, 3.895], [4.472, 4.4, 9.505], [10.387, 4.722, 4.26], [9.533, 9.965, 6.985], [2.008, 6.286, 5.797], [3.794, 3.466, 2.889], [4.838, 6.503, 6.384], [5.069, 7.322, 9.13], [7.236, 4.539, 2.354], [4.038, 6.373, 3.819], [1.126, 2.317, 3.774], [6.408, 2.228, 1.426], [6.537, 7.095, 2.984], [8.876, 4.345, 6.79], [3.165, 1.05, 7.847], [3.648, 6.405, 0.34], [0.027, 5.65, 8.608], [0.09, 3.204, 0.146], [5.815, 4.489, 4.52], [4.143, 10.624, 9.761], [7.823, 7.972, 8.215], [8.494, 1.678, 8.568], [9.152, 4.228, 9.235], [5.494, 2.35, 8.424], [9.936, 2.001, 5.382], [1.863, 9.342, 7.925], [4.558, 0.426, 1.661], [6.786, 7.816, 5.885], [3.52, 2.171, 10.406], [9.687, 4.874, 1.32], [1.579, 3.213, 9.043], [8.045, 5.761, 4.706], [0.762, 6.17, 10.924], [6.831, 10.719, 8.144], [7.384, 10.633, 5.247], [9.754, 7.025, 6.392], [0.52, 7.645, 4.268], [2.581, 6.807, 8.541], [7.134, 2.549, 6.241], [9.287, 10.23, 9.736], [3.096, 8.936, 5.11], [2.414, 7.632, 2.395], [9.499, 7.07, 2.785], [6.915, 3.767, 10.124], [0.798, 0.203, 6.609], [8.486, 8.477, 1.232], [8.367, 10.735, 2.493], [4.944, 0.562, 6.289], [0.082, 9.045, 1.606], [3.903, 9.014, 0.491], [2.454, 0.513, 4.694], [1.652, 8.701, 10.355], [10.672, 10.606, 3.766], [7.371, 2.291, 3.776], [1.862, 2.238, 1.426], [9.622, 2.463, 2.673], [6.964, 5.581, 7.947], [0.81, 0.499, 9.819], [10.455, 8.173, 8.918], [6.056, 0.99, 10.321], [2.176, 10.647, 2.039], [8.619, 1.352, 0.206]], "Ta": [[10.332, 4.904, 10.54], [2.001, 9.034, 1.226], [8.209, 1.504, 1.964], [5.439, 2.848, 10.654], [0.361, 0.897, 4.849], [9.561, 9.155, 2.686], [1.565, 2.044, 10.487], [6.341, 1.166, 5.254], [9.957, 6.55, 4.575], [5.755, 3.41, 2.917], [6.183, 6.39, 4.61], [2.422, 7.457, 4.358]], "Ti": [[5.187, 0.325, 8.315], [3.229, 5.906, 7.017], [0.9, 7.084, 9.377], [7.874, 0.443, 9.66], [5.092, 5.891, 10.49], [5.142, 10.417, 0.326], [6.197, 7.164, 7.657], [8.236, 9.212, 6.088]], "Zr": [[3.383, 5.43, 2.095], [3.096, 1.335, 2.907], [2.876, 10.557, 6.499], [3.483, 8.735, 9.242], [0.016, 10.144, 8.378], [7.996, 6.198, 1.563], [8.746, 3.55, 4.966], [3.451, 2.963, 8.272], [7.566, 3.367, 8.17], [9.111, 6.129, 8.043], [0.341, 3.518, 2.303], [8.369, 8.496, 10.224]]}}, "structure_relaxed_by_dft": {"cubic_cell_side_angstrom": 11.033, "positions_angstrom": {"O": [[9.056, 6.488, 10.337], [6.627, 6.559, 0.192], [3.344, 4.195, 6.824], [4.4, 9.572, 7.605], [8.999, 8.611, 4.538], [6.81, 9.672, 10.701], [5.057, 4.269, 1.097], [1.56, 5.168, 2.564], [5.066, 1.646, 3.886], [4.516, 4.39, 9.592], [10.363, 4.722, 4.232], [9.568, 9.972, 6.986], [2.008, 6.198, 5.711], [3.818, 3.508, 2.986], [4.834, 6.52, 6.402], [5.053, 7.34, 9.143], [7.319, 4.504, 2.412], [4.09, 6.418, 3.837], [1.119, 2.324, 3.777], [6.451, 2.207, 1.442], [6.574, 7.111, 2.99], [8.839, 4.366, 6.78], [3.186, 1.085, 7.853], [3.677, 6.38, 0.38], [0.01, 5.663, 8.632], [0.083, 3.228, 0.181], [5.89, 4.488, 4.547], [4.174, 10.664, 9.766], [7.834, 7.979, 8.208], [8.531, 1.666, 8.568], [9.168, 4.221, 9.228], [5.512, 2.338, 8.447], [9.914, 2.029, 5.33], [1.867, 9.44, 7.973], [4.554, 0.456, 1.632], [6.778, 7.823, 5.893], [3.548, 2.156, 10.448], [9.724, 4.919, 1.304], [1.614, 3.26, 9.131], [8.059, 5.811, 4.731], [0.774, 6.16, 10.933], [6.852, 10.733, 8.149], [7.402, 10.614, 5.264], [9.786, 7.051, 6.428], [0.475, 7.69, 4.263], [2.561, 6.859, 8.514], [7.135, 2.513, 6.255], [9.306, 10.253, 9.73], [3.001, 8.916, 5.203], [2.476, 7.741, 2.406], [9.523, 7.077, 2.796], [6.944, 3.716, 10.144], [0.791, 0.262, 6.619], [8.553, 8.466, 1.207], [8.399, 10.714, 2.492], [4.939, 0.541, 6.268], [0.111, 9.054, 1.645], [3.912, 9.055, 0.455], [2.434, 0.481, 4.66], [1.654, 8.707, 10.384], [10.666, 10.604, 3.801], [7.396, 2.243, 3.779], [1.924, 2.412, 1.457], [9.675, 2.442, 2.614], [6.947, 5.583, 7.989], [0.824, 0.526, 9.865], [10.504, 8.211, 8.948], [6.09, 0.969, 10.346], [2.142, 10.792, 1.913], [8.641, 1.309, 0.201]], "Ta": [[10.365, 4.908, 10.534], [2.009, 9.111, 1.207], [8.245, 1.469, 1.969], [5.469, 2.825, 10.725], [0.325, 0.915, 4.852], [9.6, 9.151, 2.716], [1.579, 2.074, 10.568], [6.365, 1.128, 5.252], [9.931, 6.559, 4.606], [5.787, 3.395, 2.935], [6.145, 6.417, 4.611], [2.359, 7.478, 4.343]], "Ti": [[5.203, 0.317, 8.31], [3.2, 5.937, 6.992], [0.899, 7.107, 9.393], [7.903, 0.445, 9.675], [5.105, 5.927, 10.494], [5.175, 10.454, 0.322], [6.203, 7.173, 7.673], [8.255, 9.205, 6.127]], "Zr": [[3.419, 5.425, 2.145], [3.09, 1.374, 2.919], [2.869, 10.621, 6.5], [3.482, 8.795, 9.255], [0.011, 10.212, 8.396], [8.031, 6.187, 1.594], [8.693, 3.592, 4.943], [3.481, 2.978, 8.342], [7.579, 3.355, 8.179], [9.118, 6.125, 8.058], [0.331, 3.599, 2.346], [8.406, 8.511, 10.246]]}}, "run_times": ["melt and quench on the learned potential PET-MAD-S 1.6 (with VASP's single points, to correct its pressure), 6 runs (102 atoms): 5,231 to 7,904 s each on 4 vCPUs (AMD EPYC).", "r²SCAN+rVV10 relaxation in VASP, 6 runs (102 atoms): 543 to 1,970 s each on 16 vCPUs (AMD EPYC).", "r²SCAN response to a field in VASP, 4 runs (102 atoms): 1,443 to 5,593 s each on 16 vCPUs (AMD EPYC, Intel Xeon).", "r²SCAN+rVV10 force constants in VASP, 4 runs (102 atoms): 660 to 1,249 s each on 16 vCPUs (AMD EPYC, Intel Xeon).", "r²SCAN+rVV10 elastic constants in VASP, 6 runs (102 atoms): 959 to 1,527 s each on 16 vCPUs (AMD EPYC, Intel Xeon).", "HSE06 levels in VASP, 4 runs (102 atoms): 299 to 388 s each on 16 vCPUs (AMD EPYC).", "r²SCAN optical spectrum in VASP, 4 runs (102 atoms): 785 to 1,965 s each on 16 vCPUs (AMD EPYC).", "r²SCAN response to a field in VASP (again, by damped steps, as the Born charges had missed their sum rule) (102 atoms): 1,850 s on 16 vCPUs (Intel Xeon)."]}